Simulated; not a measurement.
{"formula": "MgZnTeSe", "space_group": "R3m", "property": "piezoelectric response", "method": {"name": "r²SCAN+rVV10, from the Berry phases and stresses of strained cells, the Born charges and the vibrations at Γ, at 0 K, with the response to a field in r²SCAN", "program": "dft", "known_error": "In our tests of r²SCAN on three crystals like wurtzite, d₃₃ was 2 to 20% from the measured one, and a soft crystal's coefficients, or those whose electrons' and atoms' parts largely cancel, can be much further off."}, "notes": ["The coefficients are the independent ones of one domain, in Voigt's notation, with x along a and y in the plane of a and b. e is for a held strain, and d for a free crystal.", "The values leave out spin–orbit coupling.", "The remaining notes are on the crystal's structure and ground state.", "The gap in r²SCAN+rVV10 is typically 20 to 30% too narrow, by our tests.", "With spin–orbit coupling a gap in r²SCAN+rVV10 is usually too narrow, so it needn't be nearer the real one than the gap without."], "caution": "Some of these results are doubtful; see the notes after them.", "values": {"largest_longitudinal_e_C_per_m2": 0.17, "largest_longitudinal_d_pC_per_N": 3.0, "largest_shear_d_pC_per_N": 4.5, "size_of_hydrostatic_d_pC_per_N": 0.3, "largest_longitudinal_g_mV_m_per_N": 40.2, "largest_thickness_coupling_k2_percent": 0.5, "largest_shear_thickness_coupling_k2_percent": 0.8, "largest_clamped_film_e31f_C_per_m2": 0.14, "largest_harvesting_figure_GPa": 0.3, "e_C_per_m2": {"e15": 0.05, "e22": 0.09, "e31": 0.08, "e33": -0.17}, "d_pC_per_N": {"d15": 1.6, "d22": 1.5, "d31": 1.4, "d33": -3.0}, "elastic_constants_GPa": {"C11": 86.3, "C12": 38.3, "C13": 30.8, "C33": 85.0, "C44": 15.8, "C14": -7.0}}, "structure": {"cell": {"a": 4.263, "c": 20.817}, "sites": [["Mg", "3a", 0, 0, 0], ["Zn", "3a", 0, 0, 0.4881], ["Te", "3a", 0, 0, 0.8654], ["Se", "3a", 0, 0, 0.37]], "relaxed_in": "r²SCAN+rVV10", "starting_structure": "a calculated one, made by putting other elements into a structure from the Materials Project or the Crystallography Open Database and relaxing it with the learned potential PET-OMat"}, "ground_state": {"method": "r²SCAN+rVV10", "program": "dft", "energy_above_hull_meV_per_atom": 38, "magnetic_order": "none"}, "notes_on_the_results": {"notes": ["The longitudinal e is largest in size along c, at −0.17 C/m². Of that, +0.61 comes from the electrons with the atoms held, and −0.78 from the atoms' shifts, to which the vibration at 202 cm⁻¹ (56% Zn and 44% Se, by kinetic energy) gives −0.49.", "A plate's most nearly longitudinal thickness vibration has a coupling k² of up to 0.5%, with the plate's normal along c. Along it, the static permittivity with the cell held is 8.4, and the stiffness against stretching is 85 GPa. A shear thickness vibration's k² is up to 0.8%, with the normal along (x, y, z) = (0.00, 0.59, 0.81). Its motion is along (x, y, z) = (0.00, 0.80, −0.60), with an e of 0.13 C/m² in size and a stiffness at zero field of 28.4 GPa. The static permittivity along that normal is 8.4.", "In a film that its substrate holds in the plane, the transverse coefficient e₃₁,f, which is the charge on its faces for a stretch in the plane, is up to 0.14 C/m² in size, with the film's normal along c. With that normal, e₃₁,f is +0.14 C/m² for any stretch in the plane. Of the +0.14, −0.52 comes from the electrons with the atoms held, and +0.66 from the atoms' shifts, to which the vibration at 202 cm⁻¹ (56% Zn and 44% Se, by kinetic energy) gives +0.36. The harvesting figure e₃₁,f²/ε is up to 0.3 GPa, with the normal along c, where the film's relative permittivity is 8.4.", "In size, the largest longitudinal d is 3.0 pC/N, along c. The largest voltage coefficient g of a plate with electrodes on its faces, which is d over the free crystal's permittivity, both along its normal, is 40.2 mV m/N, along c. The largest shear coefficient of any cut is 4.5 pC/N in size, with the field along (x, y, z) = (0.00, 0.59, 0.81), and the shear in a plane that contains the field. The hydrostatic coefficient, which is the polarisation that an equal pressure on all sides gives, is 0.3 pC/N in size. For a field along the polar axis, in whichever sense gives the larger result, the least of the three principal strain coefficients is −1.4 pC/N.", "The electrons' and the atoms' parts largely cancel, so e and the figures that follow from it are rough."]}, "run_times": {"this_property": ["r²SCAN+rVV10 finite-difference Γ-point phonons with their ground state (4 atoms, 196 k-points): 20 s on 16 vCPUs (AMD EPYC).", "r²SCAN DFPT permittivity and Born charges with their ground state (4 atoms, 196 k-points, further k-points of its own for the field's response): 57 s on 4 vCPUs (Intel Xeon Platinum 8488C).", "r²SCAN+rVV10 single point with Berry-phase polarisation, 5 runs (4 atoms, 6×6×6 k-mesh): 28 to 46 s each on 4 vCPUs (AMD EPYC), summing to 3.4 min.", "Together these used 23 vCPU-minutes."]}}